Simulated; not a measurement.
{"formula": "ZnGaAlTe4", "space_group": "I-4", "property": "band gap", "method": {"name": "HSE06, without phonons or spin–orbit coupling, but for the values that name the coupling", "program": "dft", "known_error": "In our tests on 150 semiconductors to which it gave 1 to 4 eV, HSE06 missed the measured gap by 0.3 eV on average, and was up to about 1 eV too narrow in ionic ones."}, "notes": ["The change that spin–orbit coupling makes to the gap is from HSE06 made self-consistent with it.", "In our tests on 16 gaps under 4 eV, HSE06 with the coupling was 0.2 eV narrower than measured on average, and it can be 1 eV narrower in an ionic crystal.", "Coordinates of k are in the reciprocal axes of the conventional cell."], "structure": {"cell": {"a": 5.985, "c": 11.837}, "sites": [["Zn", "2a", 0, 0, 0], ["Ga", "2c", 0, 0.5, 0.25], ["Al", "2b", 0, 0, 0.5], ["Te", "8g", 0.2341, 0.263, 0.6328]], "relaxed_in": "r²SCAN+rVV10", "starting_structure": "a calculated one from the Open Quantum Materials Database"}, "values": {"band_gap_eV": 1.94, "gap_type": "indirect", "valence_top_at": "Γ", "conduction_bottom_at": "zone-boundary point k = (0, 0, 1)", "least_direct_gap_eV": 2.5, "least_direct_gap_at": "Γ", "band_gap_with_spin_orbit_eV": 1.65, "least_direct_gap_with_spin_orbit_eV": 2.19}, "ground_state": {"method": "r²SCAN+rVV10", "program": "dft", "energy_above_hull_meV_per_atom": 1, "band_gap_eV": 1.5, "band_gap_with_spin_orbit_eV": 1.24, "magnetic_order": "none"}, "run_times": {"this_property": ["HSE06 single point with band energies (7 atoms, 75 k-points, bands at 5 k-points): 33 s on 16 vCPUs (AMD EPYC).", "HSE06 single point (7 atoms, 16 k-points): 8 s on 16 vCPUs (AMD EPYC).", "HSE06+SOC single point (7 atoms, 16 k-points): 33 s on 16 vCPUs (AMD EPYC).", "Together these used 20 vCPU-minutes."]}}